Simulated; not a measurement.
{"formula": "PaMnH6", "space_group": "R-3m", "property": "band gap under pressure", "method": {"name": "r²SCAN, from cells of slightly less and more volume with the shape and atoms relaxed, at 0 K", "program": "dft", "known_error": "In our tests of r²SCAN on nine mostly stiff crystals without moments, the gap's dE/d ln V was on average 1.0 eV from the measured one and its dE/dP 7 meV per GPa, though a soft crystal's error per GPa can be many times that."}, "notes": ["The slopes leave out spin–orbit coupling, which can change them.", "The remaining notes are on the crystal's structure and ground state.", "Few compounds of Pa have been made, so a missing competing phase is likelier than usual."], "structure": {"cell": {"a": 4.264, "c": 10.683}, "sites": [["Pa", "3a", 0, 0, 0], ["Mn", "3b", 0, 0, 0.5], ["H", "18h", 0.1518, 0.8482, 0.2454]], "relaxed_in": "r²SCAN", "starting_structure": "a calculated one from the Alexandria database"}, "values": {"gap_slope_with_pressure_meV_per_GPa": 11.4, "gap_slope_with_log_volume_eV": -1.4, "least_direct_gap_slope_with_log_volume_eV": -2.35, "hydrostatic_bulk_modulus_GPa": 123}, "ground_state": {"method": "r²SCAN", "program": "dft", "energy_above_hull_meV_per_atom": 0, "band_gap_eV": 0.57, "band_gap_with_spin_orbit_eV": 0.57, "magnetic_order": "none"}, "notes_on_the_results": {"notes": ["With 2% less and more volume (steps of 0.02 in ln V), and the shape and atoms relaxed, the pressure changes by +2.56 and −2.37 GPa, which is a bulk modulus of 123 GPa. Each 1% of volume changes a by 0.25% and c by 0.51%.", "The r²SCAN gap changes by +28 meV when squeezed and by −28 meV when stretched, so dE/d ln V is −1.40 eV and dE/dP is 11.4 meV per GPa.", "The least direct gap changes by +47 meV when squeezed and by −47 meV when stretched, so its dE/d ln V is −2.35 eV and its dE/dP is 19.1 meV per GPa.", "The remaining notes are on the crystal's structure and ground state.", "At its size, the gap in r²SCAN is typically 20 to 40% too narrow, by our tests, and can be under half the real one."]}, "run_times": {"this_property": ["r²SCAN relaxation in a fixed cell, 5 runs (8 atoms, 9×9×9 k-mesh): from 10 s (1 step) to 16 s (3 steps) on 4 vCPUs (Intel Xeon), summing to 61 s.", "r²SCAN single point with band energies, 3 runs (8 atoms, 432 k-points, bands at 64 k-points): 5 to 7 s each on 4 vCPUs (Intel Xeon), summing to 18 s.", "Together these used 5.3 vCPU-minutes."]}}